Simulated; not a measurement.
{"formula": "Rb9Au3O2", "space_group": "P-3m1", "property": "plasma frequency and Fermi velocity", "method": {"name": "r²SCAN", "program": "The DFT code and BoltzTraP2 26.3.1", "known_error": "In our tests on 28 metals, its plasma frequencies missed the measured ones by 13% in the median and were mostly too high, most of all in the magnets Fe and FeSn, at 1.7 and 2.6 times the measured."}, "notes": ["BoltzTraP2 interpolated the bands from 60 irreducible k-points. The sums over the Fermi surface are at 300 K, without spin–orbit coupling. The plasma frequency is Drude's, unscreened. All electrons are taken to have one mean free path λ, which isn't calculated. Correlations that make electrons heavier are left out."], "structure": {"cell": {"a": 7.874, "c": 9.664}, "sites": [["Rb", "3e", 0.5, 0, 0], ["Rb", "6i", 0.1758, 0.8242, 0.3201], ["Au", "1a", 0, 0, 0], ["Au", "2d", "1/3", "2/3", 0.6521], ["O", "2d", "1/3", "2/3", 0.168]], "relaxed_in": "r²SCAN", "starting_structure": "a calculated one from the Alexandria database"}, "values": {"plasma_frequency_eV": 1.85, "rms_fermi_velocity_1e5_m_per_s": 3.74, "resistivity_times_mean_free_path_1e-16_ohm_m2": 55.7, "lowest_plasma_frequency_eV": 1.56, "highest_plasma_frequency_eV": 1.97, "resistivity_times_mean_free_path_along_best_axis_1e-16_ohm_m2": 50.3, "resistivity_times_mean_free_path_along_worst_axis_1e-16_ohm_m2": 70.9}, "ground_state": {"method": "r²SCAN", "program": "dft", "energy_above_hull_meV_per_atom": 25, "magnetic_order": "none"}, "notes_on_the_results": {"notes": ["The plasma frequency is 1.97 eV in the ab plane and 1.56 along c, with a root mean square of 1.85. On their own k-mesh, these sums have 0.35 states per eV and atom at the Fermi level.", "The resistivity times λ is 50.3 × 10⁻¹⁶ Ω m² in the ab plane and 70.9 along c, with a harmonic mean of 55.7."]}, "run_times": {"this_property": ["r²SCAN single point with band energies, 3 runs (14 atoms, 100 k-points): from 11 s (bands at 24 k-points) to 46 s (bands at 320 k-points) on 16 vCPUs (Intel Xeon), summing to 70 s.", "BoltzTraP2, band interpolation and Boltzmann transport, 2 runs (14 atoms, 4 bands): 2 s (60 irreducible k-points) and 3 s (24 irreducible k-points) on 4 vCPUs (Intel Xeon).", "Together these used 19 vCPU-minutes."]}}